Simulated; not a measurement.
{"formula": "MgZr2", "space_group": "C2/m", "property": "relaxed structure and formation energy", "method": {"name": "r²SCAN", "program": "dft", "known_error": "On alloys and other crystals with few anions or none in our tests, it missed measured formation enthalpies by 0.05 eV per atom and volumes by 1.5% on average. Its competing phases and elements may have used any of our builds. Put on one zero, their energies agreed within 0.13 meV per atom in nine of ten, but about one magnetic run in fifty ended in another state."}, "notes": ["A learned potential took the relaxation's first steps, and DFT finished it. No distortion of lower symmetry was looked for, except any that an order of spins or orbitals brings, so the crystal may be unstable against one.", "The hull is built from a list of measured and predicted phases of these elements, in the same method. Most of those were relaxed by a learned potential and then loosely by DFT, which in a few left the potential's cell as it was.", "In our tests the cohesive energies of 22 transition metals missed by 0.4 eV per atom on average, and a compound carries its elements' errors in proportion.", "The states at the Fermi level are averaged over about 0.1 eV.", "A label such as Zr1 counts that element's sites, in the structure's order.", "The formation energy is relative to hcp Mg and ω-Zr (lower in r²SCAN than its usual form)."], "values": {"formation_energy_eV_per_atom": 0.015, "energy_above_hull_meV_per_atom": 31, "cohesive_energy_eV_per_atom": 4.35, "band_gap_eV": 0.0, "states_at_fermi_level_per_eV_per_atom": 0.84, "unenhanced_sommerfeld_coefficient_mJ_per_K2_per_mol_of_atoms": 1.99, "density_g_per_cm3": 5.0, "volume_Å3_per_atom": 22.88, "magnetic_order": "none", "dimensions_of_bonding": 3, "is_polar": false, "nearest_neighbours_Å": {"Mg–Mg": 3.06, "Zr–Zr": 3.07}, "neighbours": {"Mg": "3 Mg (1 at 3.06 and 2 at 3.19 Å) and 9 Zr at 3.17 to 3.27 Å [anticuboctahedron]", "Zr1": "7 Zr at 3.07 to 3.19 Å and 5 Mg (3 at 3.20 and 2 at 3.27 Å) [anticuboctahedron]", "Zr2": "8 Zr at 3.07 to 3.38 Å and 4 Mg (2 at 3.17 and 2 at 3.26 Å) [anticuboctahedron]"}, "lowest_mixture_of_other_formulas": [{"formula": "MgZr", "space_group": "P4/nmm", "share_of_atoms": 0.667, "formation_energy_eV_per_atom": -0.023, "structure_is_from": "OQMD"}, {"formula": "Zr", "share_of_atoms": 0.333}], "energy_above_that_mixture_meV_per_atom": 31}, "structure": {"cell": {"a": 12.014, "b": 3.186, "c": 7.372, "beta": 103.38}, "sites": [["Mg", "4i", 0.0301, 0, 0.3092], ["Zr", "4i", 0.3022, 0, 0.3614], ["Zr", "4i", 0.3565, 0, 0.9739]], "relaxed_in": "r²SCAN", "before_relaxation": {"source": "a calculated one from the Alexandria database", "space_group": "C2/m", "cell": {"a": 11.96, "b": 3.198, "c": 7.376, "beta": 103.51}, "sites": [["Mg", "4i", 0.0295, 0, 0.3093], ["Zr", "4i", 0.3011, 0, 0.3601], ["Zr", "4i", 0.3567, 0, 0.9717]]}}, "notes_on_the_results": {"notes": ["Another structure of this formula, one built by analogy in space group I4/mmm, lies 18 meV per atom below the crystal. That structure has a formation energy of −0.002 eV per atom and 23.3 Å³ per atom, and is listed with 3 atoms in its primitive cell. On its own mesh of k-points, that structure's gap is zero in r²SCAN.", "No lower state came from starting with parallel or opposed spins."]}, "run_times": {"relaxation_and_ground_state": ["The learned potential PET-MAD, first guess at the structure, which DFT may not use (6 atoms): 19 s on 4 vCPUs (Intel Xeon).", "r²SCAN single point, 11 runs (6 atoms): from 10 s (240 k-points, light settings) to 45 s (240 k-points, spin-polarised, light settings) on 4 vCPUs (Intel Xeon), summing to 4.3 min.", "r²SCAN single point, 7 runs: from 12 s (6 atoms, 768 k-points) to 21 s (12 atoms, 120 k-points, spin-polarised, light settings) on 16 vCPUs (Intel Xeon), summing to 2.0 min.", "r²SCAN relaxation (6 atoms, 288 k-points, 6 steps): 6 s on 16 vCPUs (AMD EPYC).", "r²SCAN single point with band energies (6 atoms, 384 k-points, bands at 447 k-points): 12 s on 16 vCPUs (Intel Xeon).", "Together these used 56 vCPU-minutes."]}}